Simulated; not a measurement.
{"material": "amorphous SiO₂/largely crystalline HfO₂ with an oxide layer of 75% Y and 25% Ti", "family": "dipole layers between amorphous silica and largely crystalline hafnia", "design": {"dopant": "Ti", "codopant": "Y", "share": 75}, "added_cations_1e14_per_cm2": {"Ti": 1.81, "Y": 5.44}, "method": "Learned potentials made this structure. NEP89 quenched the two films, and PET-MAD relaxed them, and then, with every mass set to 25 u, melted the middle of the stack at 5000 K, held it at 3200 K for 4.5 ps, cooled it to 1400 K in 9 ps and then to 100 K, and relaxed it. r²SCAN at 500 eV (PAW, Γ point, dipole correction) then relaxed it for up to 12 steps, towards 0.12 eV/Å. Atoms tagged 0 stayed where the potentials put them, and those tagged 2 moved as one body. The undoped stacks' and crystalline oxides' values were calculated beforehand in the DFT code, with the same PAW files. A threshold shift is the vacuum step of a blank, which is the same stack with a layer of HfO₂, less this stack's.", "check_against_measurements": "This method missed its check: for six elements, differences between mean shifts were 0.32 V off, where 0.25 was allowed and predicting no change gives 0.44. That supports a large change's direction, and not its size. The other quantities are unchecked. Measured with Ti alone, in other stacks: about +0.25 V for 1 nm of its oxide (Maeng et al., Applied Physics Letters 96, 082905, 2010). Measured with Y alone, in other stacks: −0.14 V for 0.1 nm of its oxide, and −0.22 V for 0.7 nm (Zheng et al., IEEE Transactions on Electron Devices, 2022).", "limits": "There is no silicon channel, gate metal or fixed charge, and the layer was put at the interface by hand. The potentials have no explicit long-range electrostatics. PET-MAD's energies favour large dipoles more than r²SCAN's do, so it probably exaggerates differences between layers. The slab's free faces can set its gap. The melt's height is fixed by an assumed volume for each oxide, which the added thickness mostly repeats.", "note": "This is one small glass. Its step scatters from glass to glass by 0.6 to 1.2 V, depending on the layer, so only the mean of many is a prediction. A state's shares are as the DFT code divides it among the atoms, and another division would give other shares.", "zero_of_the_shifts": "The blank only adds HfO₂ to HfO₂, which should shift nothing, yet its vacuum step lies 0.26 ± 0.05 V from that of the stack with no layer, for an unknown cause. So the zero of these shifts is unsure by about that much, and those from the blank were mostly more negative than the measured ones. This layer's mean shift is negative from the blank and positive from the stack with no layer, so the calculation doesn't show which way it moves a threshold.", "threshold_shift_of_all_cells_V": {"mean": -0.217, "standard_error": 0.07, "cells": 128, "mean_from_the_stack_with_no_layer": 0.047}, "r2SCAN": {"vacuum_step_hafnia_less_silica_eV": -1.001, "slab_gap_eV": 3.774, "highest_filled_state_shares": {"Si": 0.0, "O": 0.95, "Hf": 0.04, "Y": 0.01, "Ti": 0.0}, "lowest_empty_state_shares": {"Si": 0.01, "O": 0.21, "Hf": 0.03, "Y": 0.01, "Ti": 0.75}, "threshold_shift_V": -0.777, "largest_force_left_eV_per_angstrom": 0.06, "dopants": {"Ti": {"effective_coordination_number": 3.78, "oxygen_bond_angstrom": 1.84, "share_of_its_oxygens_on_Si": 0.12, "share_of_its_oxygens_on_Hf": 0.75}, "Y": {"effective_coordination_number": 5.48, "oxygen_bond_angstrom": 2.269, "share_of_its_oxygens_on_Si": 0.33, "share_of_its_oxygens_on_Hf": 0.78}}, "Si_O_Si_bridges": 42, "oxygens_on_one_Si": 12, "O_O_bonds": 0}, "structure_from_the_learned_potentials": {"cell_angstrom": [10.5, 10.5, 29.0], "elements": "Si O O Si O O O O O O O O O O Si O O O O Si O Si O Si O O O Si O O Si O Si Si O O O O O Si O O Si Si Si Si Si O O O O O O Si Si O O O Si Si Si Si O O O O O O Si Si O O O O O Hf O O Hf Hf O O O Hf Hf O Hf O Hf O O Hf O O O O O O O O O O Hf Hf O Hf O Hf Hf Hf O O Hf O O O O O O O O Hf O O O O O O Hf O O Hf O Hf Hf O Hf O Hf Hf Hf O O O Y O Y O O O Y Ti O O Y O O Ti O O O Y O O Y", "tags": "011000001100101101111111010100100110011011101011111001101100001100000110122221121212221222111222221221211121111121112211121121211222111122212122111111111111111111111", "positions_angstrom": [[5.218, 5.362, 7.886], [2.735, 3.344, 13.238], [8.241, 3.74, 9.224], [4.324, 3.213, 5.997], [1.137, 1.319, 5.813], [6.629, 0.207, 6.015], [0.399, 10.289, 7.967], [4.559, 6.758, 7.327], [2.84, 4.697, 9.526], [0.443, 2.76, 12.621], [2.836, 3.386, 5.355], [2.194, 7.564, 6.543], [0.75, 8.573, 10.094], [7.838, 1.337, 8.133], [1.794, 3.496, 9.234], [9.374, 6.153, 9.786], [4.456, 1.588, 6.126], [8.792, 9.079, 9.342], [7.455, 7.36, 10.988], [5.494, 9.3, 16.513], [5.328, 5.412, 9.48], [4.628, 9.626, 9.268], [4.046, 10.27, 10.607], [5.702, 2.598, 11.592], [0.028, 6.51, 5.395], [10.088, 10.117, 11.802], [10.154, 7.907, 7.548], [8.778, 6.48, 11.252], [5.563, 3.87, 5.121], [4.366, 4.037, 7.42], [8.709, 0.41, 11.788], [4.326, 9.26, 6.174], [7.028, 4.199, 5.823], [9.468, 4.778, 8.964], [9.752, 7.479, 12.092], [3.38, 8.829, 8.539], [7.637, 2.713, 6.031], [5.98, 8.757, 9.532], [3.761, 6.233, 11.522], [1.472, 2.885, 6.092], [0.463, 2.63, 16.331], [7.451, 9.992, 11.348], [7.435, 8.79, 10.229], [0.607, 7.782, 6.225], [1.954, 2.377, 12.132], [0.201, 0.11, 6.346], [0.319, 8.672, 11.688], [4.592, 3.73, 11.342], [8.809, 1.684, 10.699], [6.824, 3.086, 12.642], [2.48, 0.873, 12.442], [1.792, 2.91, 7.683], [9.182, 0.542, 6.034], [4.101, 5.072, 10.518], [7.798, 2.21, 9.487], [9.522, 5.233, 7.444], [6.321, 2.171, 10.15], [2.069, 2.488, 10.496], [10.381, 8.952, 8.78], [7.81, 1.194, 6.531], [5.103, 0.162, 6.567], [3.623, 8.076, 7.114], [0.282, 4.005, 9.463], [8.47, 1.167, 13.189], [5.194, 0.178, 8.175], [0.514, 9.245, 5.51], [6.644, 5.122, 7.118], [0.252, 3.848, 5.618], [9.777, 5.136, 5.857], [3.904, 0.104, 12.195], [5.074, 1.304, 12.432], [8.309, 4.967, 5.135], [7.148, 4.385, 20.235], [5.47, 8.43, 22.054], [5.471, 5.711, 21.87], [1.973, 6.966, 23.452], [1.972, 5.712, 21.87], [2.808, 3.956, 15.786], [8.7, 5.7, 19.775], [5.468, 1.71, 23.443], [6.037, 10.136, 15.29], [3.718, 0.417, 23.808], [7.92, 1.838, 16.276], [7.219, 9.548, 22.34], [0.22, 4.303, 22.357], [1.967, 3.186, 22.061], [2.174, 10.014, 16.009], [7.217, 2.858, 23.877], [8.967, 1.71, 23.446], [8.97, 3.189, 22.065], [9.372, 3.82, 14.397], [0.145, 4.005, 17.779], [7.264, 1.72, 19.636], [7.219, 8.112, 23.874], [1.963, 0.462, 21.857], [8.974, 5.717, 21.876], [8.967, 0.464, 21.857], [1.972, 8.432, 22.054], [6.007, 7.74, 16.627], [0.218, 2.857, 23.879], [5.468, 0.46, 21.856], [1.328, 5.706, 13.778], [3.72, 4.3, 22.35], [2.038, 0.24, 19.667], [0.181, 4.814, 19.98], [3.453, 2.785, 17.506], [3.722, 8.114, 23.872], [2.166, 5.689, 19.694], [8.915, 3.271, 12.663], [0.912, 3.986, 14.63], [5.208, 4.498, 17.903], [3.708, 4.466, 20.326], [5.471, 6.964, 23.453], [8.729, 4.667, 18.045], [9.801, 2.055, 18.564], [3.813, 9.988, 20.141], [7.217, 0.416, 23.813], [3.723, 5.669, 23.825], [3.893, 6.712, 19.017], [0.321, 5.247, 16.183], [2.128, 4.43, 18.162], [3.721, 9.549, 22.336], [7.323, 9.72, 20.185], [5.041, 1.888, 18.382], [7.221, 5.669, 23.83], [2.312, 1.974, 18.955], [8.971, 8.435, 22.062], [0.213, 9.936, 20.199], [9.702, 1.069, 16.662], [5.47, 3.185, 22.058], [0.228, 5.67, 23.833], [1.967, 1.71, 23.444], [2.136, 7.899, 15.471], [5.657, 0.427, 19.629], [5.369, 5.498, 19.645], [4.289, 5.898, 14.686], [0.222, 9.551, 22.338], [0.215, 0.416, 23.813], [8.973, 6.967, 23.458], [8.928, 0.617, 19.763], [7.22, 4.303, 22.355], [1.466, 9.859, 17.895], [3.718, 2.858, 23.874], [0.225, 8.113, 23.872], [0.222, 7.162, 14.931], [3.055, 1.24, 16.301], [6.595, 1.483, 14.494], [6.066, 9.915, 17.933], [8.61, 5.102, 12.006], [3.912, 9.083, 16.683], [3.824, 6.823, 16.753], [0.128, 8.37, 18.282], [9.396, 7.564, 19.404], [1.413, 7.157, 18.516], [3.163, 7.313, 13.253], [9.093, 10.095, 18.029], [1.39, 8.488, 12.826], [4.034, 4.1, 14.493], [0.272, 10.368, 15.474], [6.938, 6.753, 19.366], [5.292, 3.088, 15.244], [7.64, 8.319, 18.113], [9.71, 7.888, 16.816], [4.063, 9.359, 13.15], [6.988, 3.119, 17.957]]}, "structure_after_r2SCAN": {"cell_angstrom": [10.5, 10.5, 29.0], "elements": "Si O O Si O O O O O O O O O O Si O O O O Si O Si O Si O O O Si O O Si O Si Si O O O O O Si O O Si Si Si Si Si O O O O O O Si Si O O O Si Si Si Si O O O O O O Si Si O O O O O Hf O O Hf Hf O O O Hf Hf O Hf O Hf O O Hf O O O O O O O O O O Hf Hf O Hf O Hf Hf Hf O O Hf O O O O O O O O Hf O O O O O O Hf O O Hf O Hf Hf O Hf O Hf Hf Hf O O O Y O Y O O O Y Ti O O Y O O Ti O O O Y O O Y", "tags": "011000001100101101111111010100100110011011101011111001101100001100000110122221121212221222111222221221211121111121112211121121211222111122212122111111111111111111111", "positions_angstrom": [[5.218, 5.362, 7.886], [2.781, 3.264, 13.023], [8.286, 3.741, 9.212], [4.324, 3.213, 5.997], [1.137, 1.319, 5.813], [6.629, 0.207, 6.015], [0.399, 10.289, 7.967], [4.559, 6.758, 7.327], [2.91, 4.7, 9.525], [0.444, 2.782, 12.41], [2.836, 3.386, 5.355], [2.194, 7.564, 6.543], [0.774, 8.524, 10.048], [7.838, 1.337, 8.133], [1.828, 3.541, 9.193], [9.336, 6.192, 9.757], [4.456, 1.588, 6.126], [8.805, 9.083, 9.342], [7.463, 7.413, 11.035], [5.815, 9.102, 16.161], [5.424, 5.368, 9.459], [4.653, 9.591, 9.266], [4.128, 10.067, 10.712], [5.729, 2.625, 11.579], [0.028, 6.51, 5.395], [10.077, 10.053, 11.737], [10.154, 7.907, 7.548], [8.759, 6.48, 11.237], [5.563, 3.87, 5.121], [4.366, 4.037, 7.42], [8.736, 0.409, 11.739], [4.326, 9.26, 6.174], [7.028, 4.199, 5.823], [9.488, 4.806, 8.968], [9.805, 7.417, 12.082], [3.38, 8.829, 8.539], [7.637, 2.713, 6.031], [6.024, 8.734, 9.46], [3.871, 6.397, 11.319], [1.472, 2.885, 6.092], [0.798, 2.603, 15.928], [7.436, 10.032, 11.314], [7.444, 8.807, 10.219], [0.607, 7.782, 6.225], [1.939, 2.348, 11.961], [0.201, 0.11, 6.346], [0.342, 8.63, 11.63], [4.699, 3.865, 11.435], [8.834, 1.662, 10.639], [6.856, 3.021, 12.651], [2.369, 0.822, 12.258], [1.792, 2.91, 7.683], [9.182, 0.542, 6.034], [4.178, 5.116, 10.481], [7.814, 2.225, 9.471], [9.522, 5.233, 7.444], [6.326, 2.219, 10.128], [2.128, 2.444, 10.348], [10.381, 8.952, 8.78], [7.81, 1.194, 6.531], [5.103, 0.162, 6.567], [3.623, 8.076, 7.114], [0.344, 4.106, 9.463], [8.568, 1.176, 13.14], [5.194, 0.178, 8.175], [0.514, 9.245, 5.51], [6.644, 5.122, 7.118], [0.252, 3.848, 5.618], [9.777, 5.136, 5.857], [3.845, 0.155, 12.205], [4.993, 1.36, 12.357], [8.309, 4.967, 5.135], [7.579, 4.338, 19.805], [5.906, 8.376, 21.628], [5.907, 5.657, 21.444], [2.409, 6.911, 23.025], [2.408, 5.658, 21.444], [3.064, 3.987, 15.421], [9.152, 5.674, 19.373], [5.904, 1.656, 23.017], [6.368, 9.882, 14.891], [4.154, 0.363, 23.382], [8.245, 1.762, 15.993], [7.655, 9.494, 21.914], [0.656, 4.249, 21.931], [2.403, 3.131, 21.635], [2.634, 9.987, 15.4], [7.652, 2.803, 23.451], [9.403, 1.656, 23.02], [9.405, 3.134, 21.638], [9.546, 3.982, 14.257], [0.616, 3.91, 17.477], [7.688, 1.648, 19.262], [7.655, 8.058, 23.448], [2.399, 0.407, 21.43], [9.41, 5.662, 21.45], [9.402, 0.409, 21.431], [2.408, 8.378, 21.627], [6.311, 7.565, 16.343], [0.653, 2.802, 23.453], [5.904, 0.405, 21.43], [1.576, 5.72, 13.442], [4.155, 4.246, 21.924], [2.458, 0.207, 19.164], [0.64, 4.744, 19.597], [3.941, 2.774, 17.034], [4.157, 8.059, 23.446], [2.605, 5.664, 19.32], [8.956, 3.293, 12.636], [1.131, 4.016, 14.348], [5.615, 4.464, 17.555], [4.143, 4.433, 19.913], [5.906, 6.91, 23.026], [9.21, 4.594, 17.691], [10.251, 1.981, 18.192], [4.227, 9.975, 19.698], [7.652, 0.361, 23.386], [4.159, 5.614, 23.399], [4.306, 6.726, 18.715], [0.707, 5.236, 15.928], [2.615, 4.451, 17.762], [4.156, 9.494, 21.91], [7.746, 9.652, 19.756], [5.49, 1.824, 17.935], [7.657, 5.615, 23.404], [2.714, 1.946, 18.432], [9.407, 8.38, 21.636], [0.654, 9.876, 19.763], [10.088, 1.012, 16.274], [5.906, 3.13, 21.632], [0.664, 5.615, 23.407], [2.402, 1.656, 23.018], [2.373, 7.806, 15.191], [6.075, 0.364, 19.194], [5.796, 5.502, 19.25], [4.528, 5.868, 14.349], [0.657, 9.496, 21.912], [0.651, 0.361, 23.387], [9.409, 6.913, 23.032], [9.348, 0.543, 19.355], [7.655, 4.248, 21.929], [1.87, 9.831, 17.426], [4.153, 2.804, 23.448], [0.66, 8.059, 23.446], [0.419, 7.138, 14.618], [3.494, 1.199, 15.834], [6.707, 1.394, 14.468], [6.435, 9.816, 17.515], [8.531, 5.077, 11.914], [4.223, 8.98, 16.331], [3.97, 6.737, 16.488], [0.576, 8.352, 17.851], [9.871, 7.52, 18.998], [1.871, 7.116, 18.057], [3.287, 7.311, 13.11], [9.491, 10.045, 17.614], [1.466, 8.462, 12.708], [4.277, 4.086, 14.146], [0.68, 10.37, 15.072], [7.405, 6.716, 19.013], [5.431, 3.082, 15.116], [8.05, 8.258, 17.714], [10.017, 7.861, 16.456], [3.859, 9.61, 13.423], [7.432, 3.126, 17.677]]}, "run_times": ["melt and quench of 2 cells with the learned potential PET-MAD, 64 runs (165 atoms): 2,120 to 9,281 s each on 4 vCPUs (AMD EPYC, Intel Xeon).", "r²SCAN relaxation, 128 runs (165 atoms): 113 to 1,138 s each on 16 vCPUs (AMD EPYC, Intel Xeon).", "HSE06 single point, 4 runs (165 atoms): 720 to 931 s each on 16 vCPUs (Intel Xeon)."]}